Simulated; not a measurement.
{"formula": "Tb4Bi3", "space_group": "I-43d", "property": "plasma frequency and Fermi velocity", "method": {"name": "r²SCAN+rVV10", "program": "Our DFT code and BoltzTraP2 26.3.1", "known_error": "In our tests on 28 metals, its plasma frequencies missed the measured ones by 13% in the median and were mostly too high, most of all in the magnets Fe and FeSn, at 1.7 and 2.6 times the measured."}, "notes": ["BoltzTraP2 interpolated the bands from 145 irreducible k-points. The sums over the Fermi surface are at 300 K, without spin–orbit coupling. The plasma frequency is Drude's, unscreened. All electrons are taken to have one mean free path λ, which isn't calculated. Correlations that make electrons heavier are left out.", "These are the figures of the magnetic order that is given, and can change much with that order.", "The remaining notes are on the crystal's structure and ground state.", "Tb is calculated as trivalent, with its 4f electrons held in the core, so their moment and levels are left out. Its PAW file is pslibrary's, regenerated with an added f projector that was set by agreement with VASP.", "The ground state's values with spin–orbit coupling are our DFT code's without it, plus the changes that VASP finds in r²SCAN, since our DFT code can't add it with our PAW files that hold 4f electrons in the core."], "caution": "The crystal's structure or ground state is in some doubt; see the notes after the results.", "structure": {"cell": {"a": 9.352}, "sites": [["Tb", "16c", 0.0731, 0.0731, 0.0731], ["Bi", "12a", 0.375, 0, 0.25]], "relaxed_in": "r²SCAN+rVV10", "starting_structure": "a calculated one from the Materials Project"}, "values": {"plasma_frequency_eV": 1.44, "rms_fermi_velocity_1e5_m_per_s": 2.01, "resistivity_times_mean_free_path_1e-16_ohm_m2": 53.8, "spin_polarisation_of_current_percent": 34}, "ground_state": {"method": "r²SCAN+rVV10", "program": "our DFT code", "energy_above_hull_meV_per_atom": 43, "magnetic_order_without_4f_moments": "ferromagnetic"}, "notes_on_the_results": {"notes": ["The mean plasma frequency is 1.18 eV for the majority spin and 0.83 eV for the minority spin, which add in squares. In these sums the two spins have 0.20 and 0.37 states per eV and atom, with root-mean-square velocities of 2.75 and 1.44 × 10⁵ m/s. With one relaxation time, the current's spin polarisation is 34%, in favour of the majority spin.", "The remaining notes are on the crystal's structure and ground state.", "DFT often gives a metal weak moments, outside its 4f shells, that the real one lacks, so this one's may not be real."]}, "run_times": {"this_property": ["Our DFT code, r²SCAN+rVV10 single point with band energies, 7 runs (14 atoms, 6×6×6 k-mesh, spin-polarised): from 37 s (bands at 29 k-points) to 2.4 min (bands at 320 k-points) on 16 vCPUs (AMD EPYC), summing to 11 min.", "BoltzTraP2, band interpolation and Boltzmann transport, 4 runs (14 atoms, 16 bands): from 3 s (16 irreducible k-points) to 4 s (145 irreducible k-points) on 4 vCPUs (AMD EPYC), summing to 13 s.", "Together these used 2.8 vCPU-hours."]}}